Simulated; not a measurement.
{"formula": "Li2HgAlF8", "space_group": "Cmmm", "property": "altermagnetism and spin splitting", "method": {"name": "r²SCAN", "program": "dft", "known_error": "Its classing of a given order agreed with a second analysis for all 137 antiferromagnets in our tests, so it is as sure as the calculated order and structure."}, "notes": ["In the calculated order, spins are opposed in half of the Hg–Hg pairs at 4.55 Å and in all at 6.37 Å. The real crystal's pattern can be another.", "The values leave out spin–orbit coupling.", "The remaining notes are on the crystal's structure and ground state.", "r²SCAN can choose the wrong magnetic order, or give one to a crystal that really has none."], "caution": "The crystal's structure or ground state is in some doubt; see the notes after the results.", "structure": {"cell": {"a": 6.368, "b": 6.497, "c": 6.444}, "sites": [["Li", "4k", 0, 0, 0.2884], ["Hg", "2b", 0.5, 0, 0], ["Al", "2c", 0.5, 0, 0.5], ["F", "4g", 0.1827, 0, 0], ["F", "4h", 0.2204, 0, 0.5], ["F", "8n", 0, 0.306, 0.2929]], "relaxed_in": "r²SCAN", "starting_structure": "a calculated one from the Alexandria database"}, "values": {"is_altermagnet": false, "largest_spin_moment_within_a_sphere_μB": 0.27}, "ground_state": {"method": "r²SCAN", "program": "dft", "energy_above_hull_meV_per_atom": 29, "magnetic_order": "antiferromagnetic"}, "notes_on_the_results": {"notes": ["It isn't an altermagnet, since a translation takes one spin's atoms to the other's, which makes the two spins' bands the same at every k-point. None of the orders that were searched is one.", "The remaining notes are on the crystal's structure and ground state.", "Where a spin is spread over several atoms, as here, the gap in r²SCAN was typically about half of HSE06's in our tests."]}}